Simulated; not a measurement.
{"formula": "LaY2Sn7", "space_group": "Cmmm", "property": "plasma frequency and Fermi velocity", "method": {"name": "r²SCAN", "program": "The DFT code and BoltzTraP2 26.3.1", "known_error": "In our tests on 28 metals, its plasma frequencies missed the measured ones by 13% in the median and were mostly too high, most of all in the magnets Fe and FeSn, at 1.7 and 2.6 times the measured."}, "notes": ["BoltzTraP2 interpolated the bands from 2415 irreducible k-points. The sums over the Fermi surface are at 300 K, without spin–orbit coupling. The plasma frequency is Drude's, unscreened. All electrons are taken to have one mean free path λ, which isn't calculated. Correlations that make electrons heavier are left out."], "values": {"plasma_frequency_eV": 4.24, "rms_fermi_velocity_1e5_m_per_s": 6.98, "resistivity_times_mean_free_path_1e-16_ohm_m2": 20.7, "lowest_plasma_frequency_eV": 3.18, "highest_plasma_frequency_eV": 4.93, "resistivity_times_mean_free_path_along_best_axis_1e-16_ohm_m2": 16.1, "resistivity_times_mean_free_path_along_worst_axis_1e-16_ohm_m2": 32.3}, "structure": {"cell": {"a": 4.441, "b": 26.867, "c": 4.51}, "sites": [["La", "2a", 0, 0, 0], ["Y", "4j", 0, 0.3104, 0.5], ["Sn", "2c", 0.5, 0, 0.5], ["Sn", "4i", 0, 0.2127, 0], ["Sn", "4i", 0, 0.4007, 0], ["Sn", "4j", 0, 0.0985, 0.5]], "relaxed_in": "r²SCAN", "starting_structure": "a calculated one from the Open Quantum Materials Database"}, "ground_state": {"method": "r²SCAN", "program": "dft", "energy_above_hull_meV_per_atom": 33, "magnetic_order": "none"}, "notes_on_the_results": {"notes": ["The plasma frequency is 4.93 eV along a, 4.40 along c and 3.18 along b, with a root mean square of 4.24. On their own k-mesh, these sums have 0.38 states per eV and atom at the Fermi level.", "The resistivity times λ is 16.1 × 10⁻¹⁶ Ω m² along a, 19.4 along c and 32.3 along b, with a harmonic mean of 20.7."]}, "run_times": {"this_property": ["r²SCAN single point with band energies, 10 runs (10 atoms, 243 k-points): from 13 s (bands at 85 k-points) to 42 s (bands at 1,208 k-points) on 16 vCPUs (AMD EPYC), summing to 4.1 min.", "BoltzTraP2, band interpolation and Boltzmann transport, 5 runs (10 atoms): from 4 s (7 bands, 85 irreducible k-points) to 42 s (8 bands, 2,415 irreducible k-points) on 4 vCPUs (AMD EPYC), summing to 65 s.", "Together these used 70 vCPU-minutes."]}}